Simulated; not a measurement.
{"formula": "Sr2InTaO6", "space_group": "I4/m", "property": "Bader charges", "method": {"name": "r²SCAN, with Bader's analysis of the density", "program": "our DFT code", "known_error": "In our tests on over 100 crystals, our DFT code's and VASP's mean charges of an element differed by 0.01 e in the median, and by about 0.3 e at most, in perchlorates, where our DFT code's match a calculation with all the electrons."}, "notes": ["A Bader charge is not an oxidation state: in a salt it's usually smaller, and in an alloy it also counts how the atoms share the space.", "Our own script averages the atoms' charges, and gives any maximum of the density on a bond between two like atoms of a non-metal or metalloid to those atoms.", "The values leave out spin–orbit coupling.", "The remaining notes are on the crystal's structure and ground state.", "A real form can lie above another if it is made at high pressure or temperature. DFT can also misrank two forms, as r²SCAN puts rutile above anatase, and hcp Co above bcc.", "In a wide-gap oxide of Ti, V, Nb, Ta, Mo or W, the gap in r²SCAN is typically 0 to 15% below the measured edge of absorption, by our tests."], "structure": {"cell": {"a": 5.707, "c": 8.248}, "sites": [["Sr", "4d", 0, 0.5, 0.25], ["In", "2a", 0, 0, 0], ["Ta", "2b", 0, 0, 0.5], ["O", "4e", 0, 0, 0.2596], ["O", "8h", 0.2063, 0.3144, 0]], "relaxed_in": "r²SCAN", "starting_structure": "a calculated one from the Materials Project"}, "values": {"mean_charges_e": {"Sr": 1.64, "In": 1.99, "Ta": 3.0, "O": -1.38}, "mean_basin_volumes_Å3": {"Sr": 16.4, "In": 11.0, "Ta": 8.8, "O": 13.6}}, "ground_state": {"method": "r²SCAN", "program": "our DFT code", "energy_above_hull_meV_per_atom": 7, "magnetic_order": "none"}, "notes_on_the_results": {"notes": ["The remaining notes are on the crystal's structure and ground state.", "The crystal lies 7 meV per atom above another structure of this formula, a measured one (COD 1544359) in space group P2_1/c."]}, "run_times": {"this_property": ["Our DFT code, r²SCAN single point with Bader charges (10 atoms, 300 k-points): 7 s on 4 vCPUs (AMD EPYC)."]}}